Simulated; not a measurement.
{"subject": "A step of wet etching: the Si–O bond of SiF₃–OGa(OH)₂(H₂O), attacked in water by H₃O⁺ (hydrolysis), with 3 further water molecules", "context": "The cluster is a free molecule that stands for one site of a silicate of Ga, with no lattice to hold it. A metal starts with at most four neighbours here, fewer than it has in many solids, and so may react far more easily than its film. Its levels include its uptake of water, which is taken to be fast, so they aren't like for like with a nonmetal's. It can take up only the case's own few waters, which it shares with any second metal, so it may still have too few. The etchant is met in acid baths. Clusters and etchants are crossed systematically, so this needn't be a workable etch, and one step's rate isn't a film's etch rate.", "cluster_smiles": "[OH][Ga]([OH])(<-[OH2])[O:2][Si:1](F)(F)F", "etchant_smiles": "[OH3+:3]", "numbered_atoms": "1 is the centre, 2 leaves it, and 3 or an atom like it attacks. Protons on N, O, S and halogens are free to move, so the names are of the starting forms.", "total_charge": 1, "method": {"search": "A learned potential (OrbMol-v2), with a correction for the solvent that we fitted to DFT, searched at random for the complexes, intermediates and saddles, with protons passing directly or by way of the other molecules. It kept only paths on which the named etchant breaks the named bond, though a water may bind the centre too, and which leave the cluster's other bonds whole. So an attack by another of the molecules, on another bond or on a capping group may be faster. It also left out structures with a further bridge to a metal, which can be much lower. Most of that search ran on a quicker network that we taught to copy the potential, which then refined the lowest. A second search tried more of the waters on each metal, and other ways of sharing them and their protons, at the minima and saddles of the likelier paths, and a third did so again at those that then seemed to decide the barrier. DFT converged those that seemed clearly lower, and ωB97M-V chose among them. B3LYP-D4 binds each of a metal's ligands about 10 kJ/mol more weakly than ωB97M-V. That, and its liking for H₃O⁺, were then allowed for in choosing those forms, the paths and the side wells. All structures are closed shells, so no path by way of radicals, or of the solid's own electrons and holes, was searched.", "structures_and_vibrations": "B3LYP-D4 in PySCF, in a C-PCM continuum of water with SMD's radii (but at least 2 Å for metals), then converged the lowest candidates, followed each saddle downhill to both its ends by relaxations in short steps, and gave the vibrations, by differences of its forces. Its basis is def2-SVP on H to F, and def2-TZVP on heavier atoms without the main groups' f functions, with diffuse functions on N, chalcogens and halogens. Every structure, vibration and energy here is from DFT or beyond. ", "energies": "Final energies are single points by PySCF, in the def2-TZVPD basis with density fitting, in SMD's continuum of water at 25 °C, with SMD18's radii for Br and I and at least 2 Å for each metal. Elements past Kr have def2's scalar-relativistic core potentials, and there is no other relativity, no spin–orbit coupling and no counterpoise correction. The second continuum is C-PCM, with 1.2 times the van der Waals radii (1.32 Å for H, and at least 2.4 Å for metals) and no surface tensions. The values in a vacuum are on the same structures. There most ions with two or more negative charges don't bind their last electrons, which only the basis holds in. CCSD(T) is a composite estimate of its basis limit in a vacuum, with ωB97M-V's solvation energy added: Hartree–Fock in quadruple zeta, MP2's correlation extrapolated from triple and quadruple zeta (both by PySCF), and Psi4's DLPNO-CCSD(T) less its local MP2 in triple zeta, with its normal cut-offs, but for a tight one on pairs and looser ones on triples. The bases are jun-cc-pV(n+d)Z for H, B to F and Al to Cl, cc-pwCVnZ for the d block, and aug-cc-pwCVnZ less its highest diffuse shell for the heavier p block, with core potentials from Cu on. The d block's outer cores and the heavier p block's d shells are correlated, and other cores are frozen. On 14 small reactions of ours, the local approximation was 0.014 eV (0.6% of their mean size) from canonical CCSD(T) on average, and at most 0.04 eV (3%), and bound every complex a little too weakly.", "charges_and_bond_orders": "Charges, Wiberg's bond orders (both in intrinsic atomic orbitals) and frontier levels are ωB97M-V's in SMD. Atoms are numbered by their lines in that point's own structure, and angles are in degrees.", "free_energies": "A free energy adds to each method's energy the zero-point and thermal terms of a rigid rotor and harmonic oscillator, with Grimme's free-rotor entropy for soft modes, at 1 mol/L. Each state is the lowest arrangement that was found for it, with no symmetry number or entropy of conformers, so values are for one bond. Changes of conformer and of hydrogen bonds, the moves of protons away from an intermediate's centre or within the reactants' and products' complexes, and a metal's uptake of water are all taken to be fast.", "barriers_and_rates": "The barrier is the largest rise in free energy along the path, from the separate reactants, their complex, or any intermediate that is reached before that rise's top. B3LYP-D4, with estimated thermal terms, judges which minima off the path are so reached. But where such a minimum seemed deep enough to raise the barrier, and its way in lay within about 30 kJ/mol of that top, ωB97M-V at 25 °C settles it for all methods. Every method's barrier is along the path that is lowest by ωB97M-V, which needn't be its own lowest. Rates are Eyring's, with no tunnelling or recrossing. The continuum is that of pure water at 25 °C at every temperature, which is a rough stand-in for a hot or concentrated bath, and its own entropy is counted in the energy. Bringing molecules together costs a gas's entropy here, so a barrier from the separate reactants probably grows too fast with temperature, by roughly 15 kJ/mol in 100 K, and these rates give no reliable activation energy."}, "known_errors": "These calculations missed their check against measurements, in every method. On 31 measured rates of molecules in water, ωB97M-V's barriers are 13 kJ/mol (17%) off on average, which is over a hundredfold in rate. It orders 49 of 53 clearly different pairs of molecules' rates rightly, but its differences are about as far off as the measured ones are large. Against 19 etch rates of Si, Ge and their compounds, each taken as one site's barrier, it's 27 kJ/mol (30%) off, and orders only 16 of 21 clear pairs rightly, so it doesn't predict selectivities. Its 22 activation energies are 30 kJ/mol (51%) too low on average. No molecule tested an oxidation, fluoride's attack on Si, or any bond of Si or Ge but Si–O, and nothing tested HfO₂, ZrO₂, a low-k film or any III–V compound but AlN. For Si–O bonds, ωB97M-V's barriers are 13 kJ/mol (19%) too high on average for four methylsiloxanes with H₃O⁺ and OH⁻, but 30 (30%) too low against six etch rates of silica. Water's own path also runs in such a bath, so a barrier above water's doesn't mean that this etchant slows the step. In our own tests, three new searches in place of the one, with an earlier and less thorough way of following them up, moved 102 barriers by 4 kJ/mol (6%) on average, 13 of them by over 10, and by at most 26. Converging and vibrating the structures again in a triple-zeta basis on every atom moved 21 smaller cases' barriers by 1.2 kJ/mol (1.4%) on average, and by at most 4. The forces leave out the grid's response. Adding it, on a finer grid, moved 34 structures' free energies by 0.3 kJ/mol on average (0.4% of a typical barrier), and by at most 3.", "separate_reactants": {"about": "The zero of every level is the cluster alone at 1 mol/L, and the etchant together with its waters at 1 mol/L, each in the continuum. Its metal has taken up no more water there, so the other levels include any that it then binds.", "cluster": {"centre": "Si6", "centre's_charge": 2.12, "centre's_neighbours": [{"atoms": "Si6–O5", "group": "O(Ga), which leaves", "length_ang": 1.563, "bond_order": 0.9, "charge": -1.02, "hydrogen_bonds_accepted": 0}, {"atoms": "Si6–F7", "group": "F", "length_ang": 1.595, "bond_order": 0.64, "charge": -0.58, "hydrogen_bonds_accepted": 0, "angle_from_the_leaving_atom": 114}, {"atoms": "Si6–F8", "group": "F", "length_ang": 1.593, "bond_order": 0.65, "charge": -0.57, "hydrogen_bonds_accepted": 0, "angle_from_the_leaving_atom": 112}, {"atoms": "Si6–F9", "group": "F", "length_ang": 1.595, "bond_order": 0.64, "charge": -0.58, "hydrogen_bonds_accepted": 0, "angle_from_the_leaving_atom": 114}], "highest_filled_eV": -11.111, "lowest_empty_eV": 0.315, "imaginary_modes_counted_as_real_per_cm": ["37i"]}, "etchant_with_its_waters": {"molecules": "H₃O⁺ + 3 H₂O", "highest_filled_eV": -12.24, "imaginary_modes_counted_as_real_per_cm": ["30i"]}}, "mechanism": "associative: the centre takes a new group, and the bond breaks afterwards", "lowest_path_found": [{"point": "the reactants' complex", "molecules": "GaSiH₇O₅F₃⁺ + 3 H₂O", "free_energy_at_25_C_kJ_per_mol": {"ωB97M-V": -17.3, "PBE0-D3(BJ)": -13.1, "r²SCAN-D4": -20.5, "LC-ωPBE-D3(BJ)": -10.6, "ωB97M-V in C-PCM": -20.2}, "energy_without_thermal_terms_by_ωB97M-V_kJ_per_mol": -96.2, "centre": "Si6", "centre's_charge": 2.11, "centre's_neighbours": [{"atoms": "Si6–O5", "group": "O(Ga), which leaves", "length_ang": 1.563, "bond_order": 0.9, "charge": -1.02, "hydrogen_bonds_accepted": 0}, {"atoms": "Si6–F7", "group": "F", "length_ang": 1.594, "bond_order": 0.65, "charge": -0.57, "hydrogen_bonds_accepted": 0, "angle_from_the_leaving_atom": 113}, {"atoms": "Si6–F8", "group": "F", "length_ang": 1.596, "bond_order": 0.64, "charge": -0.57, "hydrogen_bonds_accepted": 0, "angle_from_the_leaving_atom": 113}, {"atoms": "Si6–F9", "group": "F", "length_ang": 1.595, "bond_order": 0.64, "charge": -0.57, "hydrogen_bonds_accepted": 0, "angle_from_the_leaving_atom": 114}]}, {"point": "saddle 1", "what": "Between the two ends of its descents, Si6–O11 forms.", "unstable_mode_per_cm": "52i", "that_mode_mostly_changes": ["Si6–O11"], "free_energy_at_25_C_kJ_per_mol": {"ωB97M-V": 12.4, "PBE0-D3(BJ)": 21.8, "r²SCAN-D4": 11.2, "LC-ωPBE-D3(BJ)": 24.6, "ωB97M-V in C-PCM": 10.9}, "energy_without_thermal_terms_by_ωB97M-V_kJ_per_mol": -73.4, "centre": "Si6", "centre's_charge": 2.06, "centre's_neighbours": [{"atoms": "Si6–O5", "group": "O(Ga), which leaves", "length_ang": 1.572, "bond_order": 0.88, "charge": -1.01, "hydrogen_bonds_accepted": 0}, {"atoms": "Si6–F7", "group": "F", "length_ang": 1.593, "bond_order": 0.65, "charge": -0.57, "hydrogen_bonds_accepted": 0, "angle_from_the_leaving_atom": 118}, {"atoms": "Si6–F8", "group": "F", "length_ang": 1.63, "bond_order": 0.59, "charge": -0.58, "hydrogen_bonds_accepted": 1, "angle_from_the_leaving_atom": 106}, {"atoms": "Si6–F9", "group": "F", "length_ang": 1.6, "bond_order": 0.63, "charge": -0.57, "hydrogen_bonds_accepted": 0, "angle_from_the_leaving_atom": 119}, {"atoms": "Si6–O11", "group": "OH₂", "length_ang": 2.526, "bond_order": 0.14, "charge": -0.77, "hydrogen_bonds_accepted": 0, "angle_from_the_leaving_atom": 82}]}, {"point": "intermediate 1", "what": "an adduct", "molecules": "GaSiH₁₁O₇F₃⁺ + H₂O", "free_energy_at_25_C_kJ_per_mol": {"ωB97M-V": 2.6, "PBE0-D3(BJ)": 18.3, "r²SCAN-D4": -0.8, "LC-ωPBE-D3(BJ)": 12.6, "ωB97M-V in C-PCM": 0.6}, "energy_without_thermal_terms_by_ωB97M-V_kJ_per_mol": -81.0, "centre": "Si6", "centre's_charge": 2.01, "centre's_neighbours": [{"atoms": "Si6–O5", "group": "O(Ga), which leaves", "length_ang": 1.595, "bond_order": 0.84, "charge": -1.03, "hydrogen_bonds_accepted": 0}, {"atoms": "Si6–F7", "group": "F", "length_ang": 1.7, "bond_order": 0.51, "charge": -0.61, "hydrogen_bonds_accepted": 1, "angle_from_the_leaving_atom": 95}, {"atoms": "Si6–F8", "group": "F", "length_ang": 1.63, "bond_order": 0.59, "charge": -0.6, "hydrogen_bonds_accepted": 0, "angle_from_the_leaving_atom": 123}, {"atoms": "Si6–F9", "group": "F", "length_ang": 1.625, "bond_order": 0.6, "charge": -0.59, "hydrogen_bonds_accepted": 0, "angle_from_the_leaving_atom": 123}, {"atoms": "Si6–O11", "group": "OH₂", "length_ang": 1.931, "bond_order": 0.39, "charge": -0.72, "hydrogen_bonds_accepted": 0, "angle_from_the_leaving_atom": 90}]}, {"point": "saddle 2", "what": "Between the two ends of its descents, H15 moves from O12 to O3.", "unstable_mode_per_cm": "565i", "that_mode_mostly_changes": ["O3–H15", "O12–H15"], "free_energy_at_25_C_kJ_per_mol": {"ωB97M-V": 0.6, "PBE0-D3(BJ)": 13.7, "r²SCAN-D4": -6.2, "LC-ωPBE-D3(BJ)": 7.7, "ωB97M-V in C-PCM": -0.9}, "energy_without_thermal_terms_by_ωB97M-V_kJ_per_mol": -76.1, "note": "By ωB97M-V, with the thermal terms, it lies under a neighbouring minimum, and so is no barrier from that side.", "centre": "Si6", "centre's_charge": 2.0, "centre's_neighbours": [{"atoms": "Si6–O5", "group": "O(Ga), which leaves", "length_ang": 1.604, "bond_order": 0.81, "charge": -1.04, "hydrogen_bonds_accepted": 0}, {"atoms": "Si6–F7", "group": "F", "length_ang": 1.639, "bond_order": 0.58, "charge": -0.6, "hydrogen_bonds_accepted": 0, "angle_from_the_leaving_atom": 124}, {"atoms": "Si6–F8", "group": "F", "length_ang": 1.633, "bond_order": 0.6, "charge": -0.6, "hydrogen_bonds_accepted": 0, "angle_from_the_leaving_atom": 122}, {"atoms": "Si6–F9", "group": "F", "length_ang": 1.718, "bond_order": 0.5, "charge": -0.62, "hydrogen_bonds_accepted": 1, "angle_from_the_leaving_atom": 93}, {"atoms": "Si6–O12", "group": "OH₂", "length_ang": 1.854, "bond_order": 0.45, "charge": -0.77, "hydrogen_bonds_accepted": 0, "angle_from_the_leaving_atom": 91}], "other_changing_bonds": [{"atoms": "O3–H15", "length_ang": 1.252, "bond_order": 0.37}, {"atoms": "O12–H15", "length_ang": 1.168, "bond_order": 0.46}], "other_imaginary_modes_counted_as_real_per_cm": ["46i"]}, {"point": "intermediate 2", "what": "an adduct", "molecules": "GaSiH₁₁O₇F₃⁺ + H₂O", "free_energy_at_25_C_kJ_per_mol": {"ωB97M-V": -12.4, "PBE0-D3(BJ)": 4.7, "r²SCAN-D4": -13.8, "LC-ωPBE-D3(BJ)": -2.0, "ωB97M-V in C-PCM": -7.7}, "energy_without_thermal_terms_by_ωB97M-V_kJ_per_mol": -107.1, "centre": "Si6", "centre's_charge": 1.97, "centre's_neighbours": [{"atoms": "Si6–O5", "group": "O(Ga), which leaves", "length_ang": 1.622, "bond_order": 0.78, "charge": -1.03, "hydrogen_bonds_accepted": 0}, {"atoms": "Si6–F7", "group": "F", "length_ang": 1.754, "bond_order": 0.45, "charge": -0.62, "hydrogen_bonds_accepted": 1, "angle_from_the_leaving_atom": 94}, {"atoms": "Si6–F8", "group": "F", "length_ang": 1.74, "bond_order": 0.47, "charge": -0.62, "hydrogen_bonds_accepted": 1, "angle_from_the_leaving_atom": 94}, {"atoms": "Si6–F9", "group": "F", "length_ang": 1.637, "bond_order": 0.6, "charge": -0.6, "hydrogen_bonds_accepted": 0, "angle_from_the_leaving_atom": 120}, {"atoms": "Si6–O12", "group": "OH", "length_ang": 1.688, "bond_order": 0.66, "charge": -0.89, "hydrogen_bonds_accepted": 1, "angle_from_the_leaving_atom": 117}]}, {"point": "saddle 3", "what": "Between the two ends of its descents, H18 moves from O13 to O5 and H26 moves from O10 to O13.", "unstable_mode_per_cm": "406i", "that_mode_mostly_changes": ["O5–H18", "O13–H18", "O10–H26"], "free_energy_at_25_C_kJ_per_mol": {"ωB97M-V": 13.9, "PBE0-D3(BJ)": 24.1, "r²SCAN-D4": 1.1, "LC-ωPBE-D3(BJ)": 20.6, "ωB97M-V in C-PCM": 15.9}, "energy_without_thermal_terms_by_ωB97M-V_kJ_per_mol": -71.4, "centre": "Si6", "centre's_charge": 1.99, "centre's_neighbours": [{"atoms": "Si6–O5", "group": "O(Ga), which leaves", "length_ang": 1.655, "bond_order": 0.7, "charge": -0.95, "hydrogen_bonds_accepted": 1}, {"atoms": "Si6–F7", "group": "F", "length_ang": 1.742, "bond_order": 0.45, "charge": -0.61, "hydrogen_bonds_accepted": 1, "angle_from_the_leaving_atom": 92}, {"atoms": "Si6–F8", "group": "F", "length_ang": 1.701, "bond_order": 0.51, "charge": -0.65, "hydrogen_bonds_accepted": 0, "angle_from_the_leaving_atom": 93}, {"atoms": "Si6–F9", "group": "F", "length_ang": 1.638, "bond_order": 0.61, "charge": -0.59, "hydrogen_bonds_accepted": 0, "angle_from_the_leaving_atom": 120}, {"atoms": "Si6–O12", "group": "OH", "length_ang": 1.683, "bond_order": 0.67, "charge": -0.89, "hydrogen_bonds_accepted": 1, "angle_from_the_leaving_atom": 116}], "other_changing_bonds": [{"atoms": "O5–H18", "length_ang": 1.335, "bond_order": 0.3}, {"atoms": "O10–H26", "length_ang": 1.467, "bond_order": 0.23}, {"atoms": "O13–H18", "length_ang": 1.12, "bond_order": 0.52}, {"atoms": "O13–H26", "length_ang": 1.058, "bond_order": 0.6}]}, {"point": "intermediate 3", "what": "an adduct", "molecules": "GaSiH₁₁O₇F₃⁺ + H₂O", "free_energy_at_25_C_kJ_per_mol": {"ωB97M-V": -7.7, "PBE0-D3(BJ)": 9.0, "r²SCAN-D4": -8.0, "LC-ωPBE-D3(BJ)": 3.6, "ωB97M-V in C-PCM": -10.6}, "energy_without_thermal_terms_by_ωB97M-V_kJ_per_mol": -97.4, "centre": "Si6", "centre's_charge": 2.03, "centre's_neighbours": [{"atoms": "Si6–O5", "group": "OH(Ga), which leaves", "length_ang": 1.785, "bond_order": 0.51, "charge": -0.83, "hydrogen_bonds_accepted": 0}, {"atoms": "Si6–F7", "group": "F", "length_ang": 1.631, "bond_order": 0.6, "charge": -0.59, "hydrogen_bonds_accepted": 0, "angle_from_the_leaving_atom": 88}, {"atoms": "Si6–F8", "group": "F", "length_ang": 1.68, "bond_order": 0.55, "charge": -0.63, "hydrogen_bonds_accepted": 0, "angle_from_the_leaving_atom": 178}, {"atoms": "Si6–F9", "group": "F", "length_ang": 1.647, "bond_order": 0.57, "charge": -0.58, "hydrogen_bonds_accepted": 1, "angle_from_the_leaving_atom": 90}, {"atoms": "Si6–O11", "group": "OH", "length_ang": 1.666, "bond_order": 0.69, "charge": -0.87, "hydrogen_bonds_accepted": 1, "angle_from_the_leaving_atom": 89}]}, {"point": "saddle 4", "what": "Between the two ends of its descents, Si6–O5 breaks and H25 moves from O13 to O1.", "unstable_mode_per_cm": "108i", "that_mode_mostly_changes": ["O1–H25", "O13–H25", "O5–Si6"], "free_energy_at_25_C_kJ_per_mol": {"ωB97M-V": 17.2, "PBE0-D3(BJ)": 29.6, "r²SCAN-D4": 9.1, "LC-ωPBE-D3(BJ)": 30.0, "ωB97M-V in C-PCM": 12.9}, "energy_without_thermal_terms_by_ωB97M-V_kJ_per_mol": -53.5, "centre": "Si6", "centre's_charge": 2.08, "centre's_neighbours": [{"atoms": "Si6–O5", "group": "OH(Ga), which leaves", "length_ang": 2.716, "bond_order": 0.1, "charge": -0.9, "hydrogen_bonds_accepted": 0}, {"atoms": "Si6–F7", "group": "F", "length_ang": 1.596, "bond_order": 0.64, "charge": -0.57, "hydrogen_bonds_accepted": 0, "angle_from_the_leaving_atom": 75}, {"atoms": "Si6–F8", "group": "F", "length_ang": 1.597, "bond_order": 0.64, "charge": -0.58, "hydrogen_bonds_accepted": 0, "angle_from_the_leaving_atom": 74}, {"atoms": "Si6–F9", "group": "F", "length_ang": 1.612, "bond_order": 0.62, "charge": -0.59, "hydrogen_bonds_accepted": 0, "angle_from_the_leaving_atom": 171}, {"atoms": "Si6–O13", "group": "OH", "length_ang": 1.583, "bond_order": 0.88, "charge": -0.96, "hydrogen_bonds_accepted": 1, "angle_from_the_leaving_atom": 82}], "other_changing_bonds": [{"atoms": "O1–H25", "length_ang": 1.318, "bond_order": 0.32}, {"atoms": "O13–H25", "length_ang": 1.113, "bond_order": 0.51}], "other_imaginary_modes_counted_as_real_per_cm": ["13i"]}, {"point": "the products' complex", "molecules": "GaH₁₁O₆²⁺ + SiH₂O₂F₃⁻", "free_energy_at_25_C_kJ_per_mol": {"ωB97M-V": -15.1, "PBE0-D3(BJ)": 0.5, "r²SCAN-D4": -16.1, "LC-ωPBE-D3(BJ)": -4.8, "ωB97M-V in C-PCM": -6.6}, "energy_without_thermal_terms_by_ωB97M-V_kJ_per_mol": -107.0, "centre": "Si6", "centre's_charge": 2.01, "centre's_neighbours": [{"atoms": "Si6–O5", "group": "OH₂(Ga), which leaves", "length_ang": 5.977, "bond_order": 0, "charge": -0.67, "hydrogen_bonds_accepted": 0}, {"atoms": "Si6–F7", "group": "F", "length_ang": 1.632, "bond_order": 0.61, "charge": -0.6, "hydrogen_bonds_accepted": 0}, {"atoms": "Si6–F8", "group": "F", "length_ang": 1.693, "bond_order": 0.52, "charge": -0.64, "hydrogen_bonds_accepted": 0}, {"atoms": "Si6–F9", "group": "F", "length_ang": 1.72, "bond_order": 0.47, "charge": -0.6, "hydrogen_bonds_accepted": 1}, {"atoms": "Si6–O11", "group": "OH", "length_ang": 1.677, "bond_order": 0.67, "charge": -0.88, "hydrogen_bonds_accepted": 1}, {"atoms": "Si6–O12", "group": "OH", "length_ang": 1.675, "bond_order": 0.67, "charge": -0.87, "hydrogen_bonds_accepted": 1}]}], "barrier": {"at_25_C_kJ_per_mol": {"ωB97M-V": 34.5, "PBE0-D3(BJ)": 42.8, "r²SCAN-D4": 31.7, "LC-ωPBE-D3(BJ)": 40.6, "ωB97M-V in C-PCM": 36.1}, "range_over_the_methods_kJ_per_mol": 11.1, "that_range_as_percent_of_ωB97M-V's_barrier": 32, "by_ωB97M-V_it_runs": "from the reactants' complex to saddle 4", "its_parts_by_ωB97M-V_kJ_per_mol": {"energy_in_a_vacuum": 115.4, "the_continuum": -72.8, "zero_point_energy": -9.0, "thermal_enthalpy": -1.8, "minus_T_times_entropy": 2.7}, "the_same_rise_by_the_structures'_B3LYP-D4_kJ_per_mol": 48.6}, "rates": [{"celsius": 25, "barrier_by_ωB97M-V_kJ_per_mol": 34.5, "log10_of_the_rate_per_second_with_1_mol_per_L_of_etchant": {"ωB97M-V": 6.8, "PBE0-D3(BJ)": 5.3, "r²SCAN-D4": 7.2, "LC-ωPBE-D3(BJ)": 5.7, "ωB97M-V in C-PCM": 6.5}}, {"celsius": 80, "barrier_by_ωB97M-V_kJ_per_mol": 34.7, "log10_of_the_rate_per_second_with_1_mol_per_L_of_etchant": {"ωB97M-V": 7.7, "PBE0-D3(BJ)": 6.5, "r²SCAN-D4": 8.0, "LC-ωPBE-D3(BJ)": 6.7, "ωB97M-V in C-PCM": 7.2}}, {"celsius": 160, "barrier_by_ωB97M-V_kJ_per_mol": 48.3, "log10_of_the_rate_per_second_with_1_mol_per_L_of_etchant": {"ωB97M-V": 7.1, "PBE0-D3(BJ)": 5.9, "r²SCAN-D4": 7.9, "LC-ωPBE-D3(BJ)": 5.9, "ωB97M-V in C-PCM": 6.9}}], "other_minima": [{"point": "intermediate 4", "what": "an adduct", "molecules": "GaSiH₁₃O₈F₃⁺", "free_energy_at_25_C_kJ_per_mol": {"ωB97M-V": -10.9, "PBE0-D3(BJ)": 7.8, "r²SCAN-D4": -13.5, "LC-ωPBE-D3(BJ)": -4.2, "ωB97M-V in C-PCM": -9.6}, "energy_without_thermal_terms_by_ωB97M-V_kJ_per_mol": -102.2, "centre": "Si6", "centre's_charge": 1.96, "centre's_neighbours": [{"atoms": "Si6–O5", "group": "OH(Ga), which leaves", "length_ang": 1.823, "bond_order": 0.46, "charge": -0.81, "hydrogen_bonds_accepted": 0}, {"atoms": "Si6–F7", "group": "F", "length_ang": 1.682, "bond_order": 0.53, "charge": -0.64, "hydrogen_bonds_accepted": 0, "angle_from_the_leaving_atom": 91}, {"atoms": "Si6–F8", "group": "F", "length_ang": 1.695, "bond_order": 0.52, "charge": -0.64, "hydrogen_bonds_accepted": 0, "angle_from_the_leaving_atom": 88}, {"atoms": "Si6–F9", "group": "F", "length_ang": 1.684, "bond_order": 0.53, "charge": -0.64, "hydrogen_bonds_accepted": 0, "angle_from_the_leaving_atom": 176}, {"atoms": "Si6–O11", "group": "OH₂", "length_ang": 1.915, "bond_order": 0.39, "charge": -0.72, "hydrogen_bonds_accepted": 0, "angle_from_the_leaving_atom": 89}, {"atoms": "Si6–O12", "group": "OH", "length_ang": 1.74, "bond_order": 0.56, "charge": -0.87, "hydrogen_bonds_accepted": 1, "angle_from_the_leaving_atom": 87}]}], "ways_into_side_wells": [{"from": "intermediate 3", "to": "intermediate 4", "point": "saddle 5", "what": "Between the two ends of its descents, Si6–O12 forms.", "unstable_mode_per_cm": "76i", "that_mode_mostly_changes": ["Si6–O12"], "free_energy_at_25_C_kJ_per_mol": {"ωB97M-V": 11.7, "PBE0-D3(BJ)": 31.0, "r²SCAN-D4": 12.6, "LC-ωPBE-D3(BJ)": 22.7, "ωB97M-V in C-PCM": 14.6}, "energy_without_thermal_terms_by_ωB97M-V_kJ_per_mol": -71.2, "centre": "Si6", "centre's_charge": 2.02, "centre's_neighbours": [{"atoms": "Si6–O5", "group": "OH(Ga), which leaves", "length_ang": 1.791, "bond_order": 0.5, "charge": -0.81, "hydrogen_bonds_accepted": 0}, {"atoms": "Si6–F7", "group": "F", "length_ang": 1.648, "bond_order": 0.58, "charge": -0.6, "hydrogen_bonds_accepted": 0, "angle_from_the_leaving_atom": 87}, {"atoms": "Si6–F8", "group": "F", "length_ang": 1.676, "bond_order": 0.55, "charge": -0.63, "hydrogen_bonds_accepted": 0, "angle_from_the_leaving_atom": 170}, {"atoms": "Si6–F9", "group": "F", "length_ang": 1.629, "bond_order": 0.59, "charge": -0.6, "hydrogen_bonds_accepted": 0, "angle_from_the_leaving_atom": 95}, {"atoms": "Si6–O11", "group": "OH", "length_ang": 1.679, "bond_order": 0.66, "charge": -0.86, "hydrogen_bonds_accepted": 1, "angle_from_the_leaving_atom": 87}, {"atoms": "Si6–O12", "group": "OH₂", "length_ang": 3.062, "bond_order": 0.05, "charge": -0.83, "hydrogen_bonds_accepted": 0, "angle_from_the_leaving_atom": 83}]}], "net_reaction": {"about": "That bond's reaction with the neutral reagent, between separate molecules in the continuum with no explicit water, each at 1 mol/L but for water, which is pure. Against eight measured equilibria, ωB97M-V's net reactions are 28 kJ/mol (109%) too favourable for the four in which HF replaces a borate's OH, and 6 (47%) off on average for the rest.", "smiles": "O + [OH][Ga]([OH])(<-[OH2])[O][Si](F)(F)F >> O[Si](F)(F)F + [OH][Ga]([OH])([OH])<-[OH2]", "free_energy_at_25_C_kJ_per_mol": {"ωB97M-V": 21.0, "PBE0-D3(BJ)": 21.2, "r²SCAN-D4": 20.3, "LC-ωPBE-D3(BJ)": 22.9, "CCSD(T)": 20.6, "ωB97M-V in C-PCM": 20.9}, "energy_without_thermal_terms_by_ωB97M-V_kJ_per_mol": 43.9}, "other_saddles_or_held_points": {"about": "These are the structures' own B3LYP-D4 energies, with no thermal terms, above the reactants' complex. None is on the paths above.", "list": [{"between": ["the reactants' complex", "intermediate 2"], "is_a_saddle": true, "energy_kJ_per_mol": 48.8, "changing_bonds_ang": ["Si–O 1.89", "O–H 1.24", "O–H 1.18", "O–H 1.05", "O–H 1.46"]}, {"between": ["an adduct", "a side reaction's product"], "is_a_saddle": true, "energy_kJ_per_mol": 52.7, "changing_bonds_ang": ["Ga–O 2.71"]}, {"between": ["the products' complex", "an adduct"], "is_a_saddle": true, "energy_kJ_per_mol": 58.0, "changing_bonds_ang": ["O–Si 2.81"]}, {"between": ["the reactants' complex", "intermediate 3"], "is_a_saddle": true, "energy_kJ_per_mol": 59.4, "changing_bonds_ang": ["O–H 1.42", "O–H 1.56", "O–H 1.30", "Si–O 1.91", "O–H 1.06", "O–H 1.14", "O–H 1.03"]}, {"between": ["intermediate 3", "intermediate 1"], "is_a_saddle": true, "energy_kJ_per_mol": 61.4, "changing_bonds_ang": ["O–H 1.44", "O–H 1.56", "O–H 1.31", "O–H 1.05", "O–H 1.13", "O–H 1.03"]}]}, "starts_in_the_search": 9786, "series": ["SiF₃ bound to a metal through O, in which what changes is the group that leaves", "SiF₃–OGa(OH)₂(H₂O) with each etchant"], "structures_ang": {"the separate cluster": ["O 0.920 -0.813 -2.324", "Ga 0.415 -0.753 -0.580", "O 0.154 -2.187 0.510", "O 1.891 0.256 0.331", "O -1.011 0.410 -0.440", "Si -1.889 1.245 0.548", "F -1.050 2.077 1.620", "F -2.788 2.316 -0.216", "F -2.912 0.373 1.407", "H 1.572 -1.511 -2.487", "H 0.794 -2.894 0.337", "H 2.080 1.150 -0.006", "H 1.824 0.331 1.300"], "the reactants' complex": ["O -1.279 0.932 -1.767", "Ga -0.894 -0.827 -0.781", "O -2.182 -1.758 -1.680", "O -1.223 0.085 0.906", "O 0.893 -0.655 -1.258", "Si 2.300 -0.583 -0.581", "F 3.279 -1.758 -1.032", "F 3.083 0.762 -0.935", "F 2.270 -0.646 1.013", "O -0.566 -1.685 2.831", "O 0.661 2.764 -1.519", "O 0.179 2.243 1.144", "O -0.474 -2.571 0.282", "H -2.117 1.365 -1.534", "H -2.579 -1.224 -2.383", "H -1.047 -0.462 1.716", "H -0.685 0.948 1.012", "H 0.255 -1.526 3.326", "H 1.528 2.515 -1.879", "H -1.208 -2.010 3.482", "H -0.567 1.628 -1.704", "H 0.480 3.652 -1.868", "H 1.004 2.061 1.621", "H 0.453 2.499 0.233", "H -0.460 -2.462 1.266", "H -1.103 -3.286 0.089"], "saddle 1": ["O 1.500 0.947 1.113", "Ga 0.598 -0.778 1.355", "O 1.264 -2.009 2.525", "O 1.566 -1.508 -0.272", "O -0.992 -0.804 0.417", "Si -2.232 0.104 0.089", "F -3.620 -0.614 -0.220", "F -2.613 0.865 1.480", "F -2.028 1.389 -0.843", "O 0.806 2.169 -1.095", "O -1.889 -0.844 -2.228", "O -0.304 0.142 3.032", "O 0.810 -0.226 -2.430", "H 1.256 1.452 0.270", "H 1.771 -2.696 2.068", "H 2.535 -1.522 -0.209", "H 1.334 -1.054 -1.142", "H 1.315 2.960 -1.338", "H -0.125 2.448 -1.063", "H 1.385 1.564 1.857", "H -1.982 -1.808 -2.204", "H -0.934 -0.689 -2.406", "H -0.463 -0.476 3.767", "H -1.162 0.566 2.845", "H 1.329 -0.287 -3.246", "H 0.873 0.709 -2.123"], "intermediate 1": ["O 1.515 1.947 0.648", "Ga 0.917 0.039 0.129", "O 2.840 -0.482 0.730", "O 0.516 -1.984 -0.194", "O -0.825 0.658 -0.181", "Si -1.964 0.521 -1.289", "F -3.232 0.275 -0.185", "F -2.315 -0.880 -2.045", "F -2.729 1.804 -1.929", "O -2.198 -0.564 2.290", "O -0.642 0.798 -2.670", "O 0.405 -0.318 2.053", "O 1.553 0.129 -1.666", "H 0.772 2.525 0.894", "H 3.341 -0.925 0.024", "H 0.460 -2.241 -1.131", "H -0.294 -2.318 0.227", "H -2.589 -0.031 3.000", "H -2.585 -0.215 1.460", "H 2.164 2.015 1.369", "H -0.820 0.440 -3.554", "H 2.954 -1.029 1.526", "H 0.797 -1.099 2.477", "H -0.597 -0.398 2.169", "H 0.324 0.521 -2.369", "H 2.232 0.810 -1.785"], "saddle 2": ["O -0.224 -2.248 -1.309", "Ga -0.132 -0.233 -0.877", "O 1.719 -0.071 -1.416", "O -2.413 0.446 2.076", "O 0.230 -0.459 0.937", "Si 1.330 0.025 1.999", "F 1.868 1.569 2.122", "F 2.075 -1.006 3.022", "F 0.156 0.362 3.207", "O -0.719 -0.026 -2.853", "O -0.259 1.837 -0.837", "O 2.688 -0.291 0.777", "O -2.093 -0.296 -0.423", "H 0.611 -2.718 -1.141", "H 2.332 -0.194 -0.331", "H -1.507 0.430 2.454", "H -2.735 1.349 2.220", "H 2.015 -0.728 -2.064", "H -1.119 0.833 -3.071", "H -1.334 -0.704 -3.182", "H -0.752 2.197 -0.080", "H -0.906 -2.727 -0.808", "H 0.599 2.296 -0.848", "H 3.537 0.156 0.918", "H -2.702 0.175 -1.015", "H -2.267 0.026 0.521"], "intermediate 2": ["O -1.619 -2.721 0.169", "Ga 0.652 0.201 -0.674", "O 2.650 -0.080 -1.027", "O 1.053 2.179 -0.404", "O -1.152 0.467 -0.340", "Si -1.899 0.939 1.021", "F -1.061 2.479 1.087", "F -2.864 -0.504 1.140", "F -3.295 1.788 0.933", "O 0.553 0.562 -2.683", "O 1.199 -0.146 1.283", "O -1.149 0.567 2.487", "O 0.429 -1.734 -1.079", "H -1.389 -3.268 0.936", "H 2.963 0.215 -1.900", "H 1.904 2.398 0.010", "H 0.336 2.523 0.191", "H -0.344 -2.162 -0.573", "H 3.260 0.298 -0.371", "H 0.316 1.477 -2.916", "H 1.454 -1.065 1.471", "H 0.455 0.073 1.907", "H -1.491 -0.238 2.904", "H -2.099 -1.945 0.539", "H 1.213 -2.294 -0.956", "H -0.076 -0.010 -3.157"], "saddle 3": ["O 1.105 1.355 0.890", "Ga 0.429 -0.557 0.568", "O -0.246 -2.500 0.480", "O -0.976 -0.335 2.017", "O -0.850 0.033 -0.779", "Si -1.628 1.484 -0.949", "F -2.277 1.407 0.665", "F -1.119 1.680 -2.560", "F -3.179 1.533 -1.473", "O 1.810 -1.037 -0.654", "O 1.659 -1.085 2.150", "O -0.759 2.836 -0.449", "O 0.330 -0.991 -2.637", "H 0.520 2.058 0.501", "H -1.215 -2.592 0.452", "H -0.656 -0.034 2.884", "H -1.611 0.354 1.688", "H -0.340 -0.470 -1.905", "H 0.097 -3.008 -0.275", "H 2.523 -0.381 -0.666", "H 1.265 -1.648 2.840", "H 2.459 -1.552 1.850", "H -0.296 3.290 -1.170", "H 1.240 1.588 1.824", "H 0.579 -0.359 -3.333", "H 1.137 -1.066 -1.957"], "intermediate 3": ["O 0.689 -2.091 -0.971", "Ga -0.432 -0.387 -1.059", "O 1.143 0.564 -1.990", "O -1.531 1.335 -0.977", "O 0.419 0.143 0.663", "Si 0.932 1.657 1.456", "F 1.452 0.755 2.712", "F 1.464 3.047 2.236", "F 1.977 1.949 0.218", "O -1.182 -0.987 -2.649", "O -0.619 2.244 1.301", "O -1.869 -1.283 0.150", "O 1.055 -2.306 1.661", "H 0.870 -2.398 -0.045", "H 0.901 1.073 -2.782", "H -1.337 1.823 -0.127", "H -1.357 1.956 -1.704", "H 0.409 -2.768 2.220", "H 1.624 1.174 -1.394", "H 1.923 -2.483 2.060", "H -0.754 3.156 1.603", "H -1.911 -0.418 -2.934", "H -2.698 -1.481 -0.319", "H 0.280 -2.833 -1.447", "H 0.672 -0.663 1.177", "H -2.118 -0.777 0.943"], "saddle 4": ["O 0.528 -0.636 -1.416", "Ga -0.899 0.131 -0.394", "O 1.256 -2.341 1.538", "O -1.108 1.628 -1.824", "O 0.161 1.197 0.720", "Si 2.867 1.014 0.586", "F 2.501 2.308 -0.272", "F 2.505 1.254 2.123", "F 4.475 1.108 0.647", "O -2.327 -0.852 -1.570", "O -1.115 -1.474 0.837", "O -2.645 0.879 0.469", "O 2.513 -0.398 -0.036", "H 0.373 -1.549 -1.700", "H 1.835 -1.691 1.080", "H -0.313 1.725 -2.376", "H -1.288 2.511 -1.457", "H -2.359 -1.812 -1.414", "H 1.466 -2.254 2.481", "H -2.205 -0.740 -2.528", "H 0.018 0.970 1.650", "H -1.665 -1.301 1.619", "H -3.430 0.920 -0.104", "H -2.541 1.762 0.862", "H 1.623 -0.536 -0.691", "H -0.226 -1.823 1.172"], "the products' complex": ["O 1.921 -2.303 0.057", "Ga 0.674 -1.091 0.707", "O 1.628 0.585 0.102", "O -0.533 -1.194 -0.904", "O 1.640 -0.894 2.522", "Si -1.221 2.335 -1.614", "F -2.065 3.727 -1.495", "F -1.160 2.512 -3.296", "F -1.301 2.194 0.099", "O -0.712 0.109 1.557", "O -2.022 0.865 -1.722", "O 0.448 2.338 -1.477", "O -0.447 -2.615 1.560", "H 0.926 2.417 -2.317", "H 0.088 -3.337 1.934", "H -0.084 -1.510 -1.705", "H -1.115 -0.425 -1.170", "H 2.214 -1.644 2.756", "H 2.038 1.090 0.823", "H -0.964 0.906 1.021", "H -1.538 -0.336 1.809", "H -2.259 0.609 -2.627", "H 1.087 -0.712 3.301", "H 2.657 -1.840 -0.367", "H -1.066 -3.036 0.938", "H 1.167 1.251 -0.493"], "intermediate 4": ["O 0.225 1.360 -2.187", "Ga 0.703 -0.060 -0.775", "O -0.816 -1.216 -1.373", "O 1.298 -1.248 0.567", "O -0.464 0.940 0.458", "Si -1.632 0.452 1.769", "F -2.764 1.561 1.206", "F -0.918 1.617 2.770", "F -2.624 -0.071 3.024", "O 2.305 1.169 -0.435", "O -0.304 -0.757 2.434", "O -2.162 -0.825 0.712", "O 1.821 -0.871 -2.301", "H 0.378 1.110 -3.114", "H -1.479 -1.149 -0.584", "H 0.401 -1.034 1.713", "H 1.311 -2.173 0.278", "H 1.580 -1.785 -2.534", "H -1.280 -0.903 -2.168", "H -0.168 1.854 0.581", "H 0.185 -0.399 3.192", "H 2.708 1.065 0.444", "H -2.556 -1.581 1.169", "H -0.688 1.693 -2.136", "H 2.782 -0.874 -2.147", "H 2.157 2.123 -0.562"], "saddle 5": ["O 2.611 -0.039 0.279", "Ga 0.647 0.364 0.729", "O 1.374 1.467 2.316", "O -1.185 0.668 1.495", "O 0.011 -1.037 -0.543", "Si -1.426 -1.424 -1.538", "F -0.398 -1.581 -2.815", "F -2.718 -1.516 -2.602", "F -1.587 -2.936 -0.955", "O 0.586 1.753 -0.510", "O -2.277 -0.344 -0.574", "O -0.923 1.360 -2.711", "O 0.915 -1.208 2.043", "H 2.928 -0.949 0.406", "H 2.284 1.792 2.200", "H -1.800 0.308 0.777", "H -1.382 0.177 2.311", "H 0.309 -1.955 1.895", "H 0.837 2.243 2.551", "H 0.782 -1.536 -0.856", "H -3.177 -0.145 -0.871", "H 0.493 2.620 -0.088", "H -0.290 1.135 -3.407", "H 2.890 0.237 -0.611", "H 0.857 -0.989 2.990", "H -0.362 1.537 -1.910"]}, "run_times": ["search by a learned potential (OrbMol-v2) plus a model of solvation (26 atoms): 752 s on 32 vCPUs (AMD EPYC).", "convergence of saddles, with the descents to their ends, by B3LYP-D4 in C-PCM water, in PySCF, 18 runs (26 atoms): 345 to 992 s each on 8 vCPUs (AMD EPYC, Intel Xeon).", "relaxation of the lowest candidates by B3LYP-D4 in C-PCM water, in PySCF, 12 runs (13 to 26 atoms): 209 to 805 s each on 8 vCPUs (AMD EPYC, Intel Xeon).", "search by a learned potential (OrbMol-v2) plus a model of solvation, 5 runs (13 to 26 atoms): 99 to 2,115 s each on 16 vCPUs (AMD EPYC, Intel Xeon).", "vibrations by B3LYP-D4 in C-PCM water, in PySCF, 16 runs (26 atoms): 515 to 982 s each on 32 vCPUs (AMD EPYC, Intel Xeon).", "def2-TZVPD single points in PySCF, in four functionals in SMD water, and in ωB97M-V also in C-PCM and a vacuum, 21 runs (26 atoms): 521 to 1,067 s each on 8 vCPUs (AMD EPYC, Intel Xeon).", "vibrations by B3LYP-D4 in C-PCM water, in PySCF (13 atoms): 237 s on 16 vCPUs (AMD EPYC).", "relaxation of the lowest candidates by B3LYP-D4 in C-PCM water, in PySCF, 4 runs (3 to 13 atoms): 16 to 134 s each on 4 vCPUs (AMD EPYC).", "vibrations by B3LYP-D4 in C-PCM water, in PySCF, 4 runs (3 to 13 atoms): 7 to 166 s each on 4 vCPUs (AMD EPYC, Intel Xeon).", "search by a learned potential (OrbMol-v2) plus a model of solvation, 3 runs (3 to 10 atoms): 10 to 220 s each on 4 vCPUs (AMD EPYC).", "def2-TZVPD single points in PySCF, in four functionals in SMD water, and in ωB97M-V also in C-PCM and a vacuum, 5 runs (3 to 13 atoms): 18 to 319 s each on 4 vCPUs (AMD EPYC)."]}